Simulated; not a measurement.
{"formula": "Mg2Sn2AsP3", "space_group": "C2", "property": "effective masses", "method": {"name": "r²SCAN+rVV10 without spin–orbit coupling or phonons, as the bare bands' conductivity masses, averaged over each edge's carriers at 300 K", "program": "The DFT code and BoltzTraP2 26.3.1", "known_error": "In our tests against HSE06 with spin–orbit coupling, r²SCAN's mean masses were 8% off for the electrons of 12 semiconductors and 13% off for the holes of nine, which were mostly too light."}, "notes": ["A carrier's mass is the harmonic mean over directions.", "The distance to the next band is the least at one k-point, among the states within 0.1 eV of the edge.", "Spin–orbit coupling on its heavy atoms can change the masses markedly.", "The remaining notes are on the crystal's structure and ground state.", "The gap in r²SCAN+rVV10 is typically 20 to 30% too narrow, by our tests."], "values": {"electron_mass_mₑ": 0.17, "electron_masses_by_direction_mₑ": {"at 18° from a": 0.16, "along b": 0.17, "at 18° from the normal to the ab plane": 0.17}, "electron_density_of_states_mass_mₑ": 0.16, "effective_density_of_conduction_states_at_300_K_per_cm3": 1.5e+18, "conduction_bottom_at": "Γ", "distance_to_the_next_conduction_band_eV": 0.21, "hole_mass_mₑ": 0.57, "hole_masses_by_direction_mₑ": {"at 12° from a": 0.36, "along b": 0.64, "at 12° from the normal to the ab plane": 1.1}, "hole_density_of_states_mass_mₑ": 0.74, "effective_density_of_valence_states_at_300_K_per_cm3": 1.6e+19, "valence_top_at": "Γ", "distance_to_the_next_valence_band_eV": 0.04}, "structure": {"cell": {"a": 12.979, "b": 5.913, "c": 5.95, "beta": 117.09}, "sites": [["Mg", "4c", 0.129, 0, 0.871], ["Sn", "4c", 0.1257, 0.4898, 0.3791], ["As", "2a", 0, 0.7482, 0], ["P", "2b", 0, 0.2455, 0.5], ["P", "4c", 0.2497, 0.2421, 0.2556]], "relaxed_in": "r²SCAN+rVV10", "starting_structure": "a calculated one from the Open Quantum Materials Database"}, "ground_state": {"method": "r²SCAN+rVV10", "program": "dft", "energy_above_hull_meV_per_atom": 2, "magnetic_order": "none"}, "run_times": {"this_property": ["r²SCAN+rVV10 single point with band energies, 2 runs (8 atoms, 48 k-points): 17 s (bands at 10 k-points) and 24 s (bands at 72 k-points) on 4 vCPUs (AMD EPYC).", "r²SCAN+rVV10 single point with band energies, 4 runs (8 atoms, 48 k-points): from 14 s to 33 s (both of those: bands at 320 k-points) on 16 vCPUs, summing to 87 s.", "BoltzTraP2, band interpolation and Boltzmann transport (8 atoms, 7 bands, 607 irreducible k-points): 29 s on 4 vCPUs (AMD EPYC).", "Together these used 28 vCPU-minutes."]}}